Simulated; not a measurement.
{"subject": "Segregation of Zn to the coincidence interface of Mo(110) with Ti(0001)", "series": ["Guests at the coincidence interface of Mo(110) with Ti(0001), in which the guest changes", "Zn at the interfaces of Mo (bcc), in which the other material or the faces that meet changes"], "method": "Plane-wave PAW r²SCAN, at a cutoff of 450 eV, with no spin–orbit coupling, zero-point energy or entropy. The periodic cell has 146 sites and one guest for every 1.05 nm² of the interface, 7.7 Å from its images. Its size is fixed, and its second interface, whose atoms are held, is 13.4 Å away across the Mo. The learned potential PET-MAD proposed forms at the interface from 45 starts. r²SCAN relaxed 8 of those forms, mostly the likeliest to be lowest. The perfect crystal, in a cell of 128 sites, was searched likewise. The starts had the guest both on sites and in holes, and an atom that it replaces goes to the perfect crystal. A guest beside a vacancy wasn't tried, and a large one may lie lower there. Nor was it tried on the sites of the Ti or inside that, where it may lie lower. Relaxations ran to 0.015 eV/Å, looser than the program's default, on 3 k-points with a Gaussian smearing of 0.25 eV. Each energy is a single point on 24 k-points, at a smearing of 0.15 eV, with a search for lower electronic states, extrapolated to no smearing. In those the program solves a few k-points and interpolates to the rest, which isn't its default, and the search's trials take a coarser mesh. The other cells' meshes are about as dense. The other methods are such single points on r²SCAN's lowest structures, scaled to their own volume of Mo: PBEsol (330 eV, lengths × 0.9932) and RPBE (330 eV, lengths × 1.008). Neighbours are an element's atoms up to 1.25 times as far as its nearest. A Bader charge is left out where the program warned that the basins are ill-defined. A segregation energy is a form's energy less that of the guest's lowest form in the perfect crystal, so a negative one means that the interface binds it. Whether the guest would dissolve or precipitate isn't tested.", "known_errors": "In our tests on 6 cases at interfaces, twice the area moved the lowest segregation energy by 0.04 eV on average (8% of the mean size, and at most 0.11 eV), and the change in the work of separation by 0.07 eV on average (8% of the mean size, and at most 0.18 eV). Harder searches on other potentials found a form over 0.05 eV lower, in the bulk or at the interface, in none of 20 random cases, and on the faces in 4 of 20. None of those tests had a compound wire or SiO2. ", "lab_check": "Too few measurements could be compared to pass or fail our segregation energies at interfaces. Against the only one, a loosely measured enthalpy at Al's interface with Al₂O₃, r²SCAN bound the guest too weakly, by 57% of the measured size.", "clean_interface": {"method": "r²SCAN", "surface_cells_of_wire_and_partner": [15, 14], "angle_between_their_shortest_lattice_vectors_deg": 0.4, "wire_strain_percent": 0, "partner_principal_strains_percent": [1.4, -0.6], "wire_thickness_A": 13.4, "partner_thickness_A": 9.2, "wire_atoms_in_a_full_layer": 15, "wire_atoms_added_at_the_interface": 0, "wires_outer_layers": [{"atoms": 15, "spacing_from_the_partners_first_layer_A": 2.27}], "pairs_across_the_interface": {"Mo-Ti": {"shortest_A": 2.65, "within_3.77_A": {"pairs_per_nm2": 53.2, "mean_A": 3.0}}}, "work_of_separation_J_m2": 4.78, "work_of_parting_one_layer_within_the_wire_J_m2": 5.77, "partner": "Every layer of it has distorted, by 0.18 to 0.34 Å.", "found_by": "learned potentials' searches over translations and the number of the wire's atoms, with the lowest forms relaxed in r²SCAN. The orientation and termination were chosen, and the interface was kept sharp."}, "doubts": ["Some of these results are doubtful; see the notes after them."], "in_the_perfect_crystal": [{"form": "in place of Mo", "r²SCAN": {"site_without_the_guest": {"neighbours": "14 Mo at a mean 2.91 Å", "Voronoi_volume_A3": 15.6}, "guest_to_neighbours_A": {"Mo": [2.76, 2.76, 2.76, 2.76, 2.76, 2.76, 2.76, 2.76, 3.11, 3.11, 3.11, 3.11, 3.11, 3.11]}, "guest_Voronoi_volume_A3": 15.9, "largest_move_of_the_host_A": 0.04, "guest_Bader_charge_e": -0.15, "guest_Hirshfeld_moment_muB": 0.0}, "PBEsol": {"guest_Hirshfeld_moment_muB": 0.0}, "RPBE": {"guest_Hirshfeld_moment_muB": 0.0}}], "at_the_interface": [{"form": "interstitial, 1.0 Å from the plane, towards the Ti", "such_places_per_nm2": 0.95, "r²SCAN": {"nearest_site_of_the_clean_cell_A": 1.57, "guest_to_neighbours_A": {"Ti": [2.63, 2.63, 2.64, 2.73, 2.76, 3.06, 3.26, 3.28], "Mo": [2.69, 2.74, 3.01, 3.11]}, "guest_Voronoi_volume_A3": 16.0, "largest_move_of_the_host_A": 1.09, "guest_Hirshfeld_moment_muB": 0.01, "segregation_energy_eV": -1.12}, "PBEsol": {"guest_Hirshfeld_moment_muB": 0.0}, "RPBE": {"guest_Hirshfeld_moment_muB": 0.0}}, {"form": "in place of Mo, 1.2 Å from the plane", "such_places_per_nm2": 0.95, "r²SCAN": {"site_without_the_guest": {"neighbours": "10 Mo at a mean 2.89 Å and 3 Ti at a mean 2.89 Å", "Voronoi_volume_A3": 15.9}, "guest_to_neighbours_A": {"Mo": [2.72, 2.72, 2.73, 2.73, 2.77, 2.78, 3.08, 3.08, 3.08, 3.19], "Ti": [2.73, 2.93, 2.94]}, "guest_Voronoi_volume_A3": 16.0, "largest_move_of_the_host_A": 0.07, "guest_Hirshfeld_moment_muB": 0.0, "segregation_energy_eV": -0.27}}, {"form": "in place of Mo, 1.2 Å from the plane", "such_places_per_nm2": 0.95, "r²SCAN": {"site_without_the_guest": {"neighbours": "10 Mo at a mean 2.89 Å and 3 Ti at a mean 2.87 Å", "Voronoi_volume_A3": 15.7}, "guest_to_neighbours_A": {"Mo": [2.7, 2.71, 2.73, 2.73, 2.76, 2.79, 3.06, 3.07, 3.08, 3.19], "Ti": [2.71, 2.89, 2.98]}, "guest_Voronoi_volume_A3": 15.9, "largest_move_of_the_host_A": 0.14, "guest_Hirshfeld_moment_muB": 0.0, "segregation_energy_eV": -0.27}}, {"form": "in place of Mo, 1.2 Å from the plane", "such_places_per_nm2": 0.95, "r²SCAN": {"site_without_the_guest": {"neighbours": "10 Mo at a mean 2.89 Å and 3 Ti at a mean 2.89 Å", "Voronoi_volume_A3": 15.9}, "guest_to_neighbours_A": {"Mo": [2.71, 2.72, 2.73, 2.73, 2.77, 2.78, 3.07, 3.08, 3.09, 3.19], "Ti": [2.72, 2.93, 2.93]}, "guest_Voronoi_volume_A3": 16.0, "largest_move_of_the_host_A": 0.07, "guest_Hirshfeld_moment_muB": 0.01, "segregation_energy_eV": -0.26}}, {"form": "in place of Mo, 1.1 Å from the plane", "such_places_per_nm2": 0.95, "r²SCAN": {"site_without_the_guest": {"neighbours": "10 Mo at a mean 2.90 Å and 3 Ti at a mean 2.92 Å", "Voronoi_volume_A3": 16.2}, "guest_to_neighbours_A": {"Mo": [2.72, 2.72, 2.73, 2.74, 2.78, 2.79, 3.08, 3.09, 3.1, 3.2], "Ti": [2.75, 2.89, 3.01]}, "guest_Voronoi_volume_A3": 16.2, "largest_move_of_the_host_A": 0.2, "guest_Hirshfeld_moment_muB": 0.0, "segregation_energy_eV": -0.22}}, {"form": "in place of Mo, 1.1 Å from the plane", "such_places_per_nm2": 0.95, "r²SCAN": {"site_without_the_guest": {"neighbours": "10 Mo at a mean 2.90 Å and 3 Ti at a mean 2.91 Å", "Voronoi_volume_A3": 16.2}, "guest_to_neighbours_A": {"Mo": [2.72, 2.72, 2.73, 2.74, 2.77, 2.79, 3.07, 3.09, 3.11, 3.19], "Ti": [2.74, 2.89, 3.0]}, "guest_Voronoi_volume_A3": 16.1, "largest_move_of_the_host_A": 0.27, "guest_Hirshfeld_moment_muB": 0.01, "segregation_energy_eV": -0.21}}, {"form": "in place of Mo, 1.1 Å from the plane (the roomiest site)", "such_places_per_nm2": 0.95, "r²SCAN": {"site_without_the_guest": {"neighbours": "10 Mo at a mean 2.91 Å and 4 Ti at a mean 3.09 Å", "Voronoi_volume_A3": 16.4}, "guest_to_neighbours_A": {"Mo": [2.73, 2.74, 2.75, 2.75, 2.76, 2.76, 3.08, 3.08, 3.15, 3.17], "Ti": [2.78, 2.8, 3.4, 3.46]}, "guest_Voronoi_volume_A3": 16.4, "largest_move_of_the_host_A": 0.09, "guest_Hirshfeld_moment_muB": 0.0, "segregation_energy_eV": -0.19}}, {"form": "in place of Mo, 3.4 Å from the plane (the tightest site)", "such_places_per_nm2": 0.95, "r²SCAN": {"site_without_the_guest": {"neighbours": "14 Mo at a mean 2.90 Å", "Voronoi_volume_A3": 15.5}, "guest_to_neighbours_A": {"Mo": [2.72, 2.73, 2.75, 2.76, 2.76, 2.76, 2.77, 2.77, 3.07, 3.09, 3.09, 3.1, 3.1, 3.14]}, "guest_Voronoi_volume_A3": 15.7, "largest_move_of_the_host_A": 0.15, "guest_Hirshfeld_moment_muB": 0.0, "segregation_energy_eV": 0.26}}], "lowest_form": {"segregation_energy_eV": {"r²SCAN": -1.12, "PBEsol": -1.31, "RPBE": -0.88}, "agreement": "The methods agree on the sign. In r²SCAN, PBEsol and RPBE the interface binds the guest. They span 0.43 eV, or 33% of the largest."}, "cohesion": {"method": "The cell is parted between its two materials by 13 Å of vacuum, with a dipole correction, and relaxed. The change in the work of separation is the guest's energy on the faces less that in its lowest form at the interface (Rice and Wang's measure), so a positive one strengthens it and a negative one embrittles it. This is ideal brittle parting, with no plasticity, and it matters only as far as the guest gathers there. r²SCAN relaxed 8 of the potential's forms on the faces. The two materials stay joined at the cell's second interface.", "lab_check": "This sort missed its lab check, of the sign of a guest's effect on adhesion. With the guest in the lowest form that counted on either face, r²SCAN (in some cases r²SCAN+rVV10) had the right sign in 12 of 13 cases where it lowers a measured adhesion, and in 6 of 11 where it raises one (3 of 11 before we found values on oxides' faces unsound, and stopped counting them). With the guest kept on the wire's face those were 9 of 13 and 9 of 11. Most of the measurements are loose, and a bare face can be far more reactive than a real one.", "doubts": ["Some of these results are doubtful; see the notes after them."], "with_the_guest_on_the_face_of_the_wire": {"form": "in place of Mo, in the outermost plane of the face of Mo", "r²SCAN": {"site_without_the_guest": {"neighbours": "10 Mo at a mean 2.87 Å"}, "guest_to_neighbours_A": {"Mo": [2.79, 2.79, 2.8, 2.8, 2.81, 2.81, 3.09, 3.1, 3.16, 3.16]}, "largest_move_of_the_host_A": 0.08, "guest_Bader_charge_e": -0.23, "guest_Hirshfeld_moment_muB": 0.0, "change_in_work_function_eV": -0.01, "segregation_energy_eV": -1.0}, "PBEsol": {"guest_Hirshfeld_moment_muB": 0.0}, "RPBE": {"guest_Hirshfeld_moment_muB": 0.0}, "change_in_work_of_separation_eV_per_guest": {"r²SCAN": 0.12, "PBEsol": 0.33, "RPBE": -0.13}, "at_this_coverage": {"r²SCAN": {"J_m2": 0.02, "percent_of_the_clean_work": 0.4}}, "agreement": "The methods disagree on the sign. In RPBE it lowers the work of separation of the interface. In r²SCAN and PBEsol it raises the work of separation of the interface. They span 0.46 eV, or 139% of the largest."}, "with_the_guest_on_the_face_of_the_other_material": {"form": "added, 1.7 Å beyond the outermost plane of the face of Ti", "r²SCAN": {"guest_to_neighbours_A": {"Ti": [2.37]}, "largest_move_of_the_host_A": 0.53, "guest_Hirshfeld_moment_muB": 0.06, "change_in_work_function_eV": -0.06, "segregation_energy_eV": -0.63}, "PBEsol": {"guest_Hirshfeld_moment_muB": 0.03}, "RPBE": {"guest_Hirshfeld_moment_muB": 0.06}, "change_in_work_of_separation_eV_per_guest": {"r²SCAN": 0.49, "PBEsol": 0.67, "RPBE": 0.07}, "at_this_coverage": {"r²SCAN": {"J_m2": 0.07, "percent_of_the_clean_work": 1.6}}, "agreement": "The methods agree on the sign. In r²SCAN, PBEsol and RPBE it raises the work of this parting, which isn't the easiest. They span 0.60 eV, or 90% of the largest."}, "notes_on_the_results": {"doubts": ["In r²SCAN and RPBE, on the faces, the cell without the guest is magnetic, which may be an artefact."]}}, "structure": {"about": "The lowest form at the interface, relaxed in r²SCAN, in Å, from the guest outwards. The interface is normal to z.", "cell": [[0.0, 7.718, 0.0], [-13.643, 0.0, 0.0], [-0.46, 0.285, 22.588]], "atoms": "Zn 0.00 0.00 0.00; Ti -2.62 -0.14 0.05; Ti 0.90 -2.47 0.13; Ti -0.76 2.53 0.07; Mo -0.81 -1.30 -2.21; Ti 2.72 0.20 0.09; Mo 1.02 1.33 -2.17; Ti 1.06 0.51 2.50; Mo -1.69 1.26 -2.15; Ti -0.91 -1.63 2.42; Mo 1.90 -1.22 -2.14; Ti -1.78 -2.73 -0.05; Ti -1.88 1.14 2.44; Ti 1.92 2.79 0.07; Ti 2.14 -2.45 2.63; Ti 0.12 3.41 2.53; Ti -3.48 2.48 0.07; Mo -3.54 -1.28 -2.17; Mo 0.12 0.03 -4.38; Ti 3.68 -2.38 0.14; Mo 0.11 -3.85 -2.17; Mo 3.73 1.36 -2.14; Ti -3.77 -1.17 2.43; Ti 3.10 2.40 2.52; Ti 4.05 -0.37 2.46; Ti 0.62 -1.37 4.74; Ti -0.39 1.52 4.75; Mo -2.62 0.03 -4.37; Mo -4.44 1.29 -2.14; Ti -4.42 -2.61 0.08; Mo -0.79 2.59 -4.37; Mo 1.03 -2.54 -4.37; Mo -2.62 -3.88 -2.17; Mo 2.83 -3.78 -2.13; Mo 2.84 0.04 -4.35; Mo 4.64 -1.21 -2.13; Ti -2.27 -0.60 4.77; Ti -2.80 3.82 2.41; Ti -5.34 -0.01 0.12; Mo -1.71 -2.56 -4.39; Ti 4.64 2.71 0.10; Mo 1.94 2.61 -4.37; Ti 5.52 0.10 0.12; Ti 2.74 0.67 4.76; Ti -4.74 1.53 2.44; Ti -1.34 -3.36 4.77; Ti 1.73 3.43 4.79; Ti -3.26 2.14 4.77; Mo -3.52 2.59 -4.36; Mo 3.75 -2.52 -4.34; Ti 3.75 -2.03 4.78; Ti 5.06 -3.13 2.45; Mo -4.44 -2.55 -4.36; Mo -6.27 -1.25 -2.14; Mo -0.79 -1.26 -6.58; Ti 6.01 1.87 2.46; Ti -6.25 2.61 0.10; Mo 1.04 1.32 -6.58; Mo 4.66 2.61 -4.34; Mo -5.35 0.03 -4.35; Mo -1.70 1.32 -6.59; Ti 6.47 -2.49 0.10; Mo -5.36 -3.84 -2.15; Mo 6.47 1.33 -2.14; Ti -4.23 -2.85 4.74; Mo 1.95 -1.25 -6.58; Ti -5.19 -0.13 4.75; Mo 5.56 -3.80 -2.14; Mo 5.57 0.04 -4.34; Ti 1.01 0.48 6.99; Ti -5.72 -3.51 2.44; Ti -6.70 -0.84 2.46; Ti 4.63 2.97 4.76; Ti -0.99 -1.48 7.11; Ti 5.57 0.26 4.76; Ti -1.96 1.26 7.11; Mo -3.52 -1.26 -6.59; Mo 0.13 -3.83 -6.58; Ti 2.05 -2.45 7.00; Mo 3.77 1.32 -6.57; Ti -0.01 3.41 7.08; Mo -4.43 1.32 -6.58; Mo -6.25 2.60 -4.35; Ti 3.07 2.34 7.07; Mo -2.61 -3.83 -6.59; Mo 2.86 -3.82 -6.57; Ti -3.86 -1.10 7.09; Mo 4.68 -1.25 -6.57; Ti 4.06 -0.47 7.09; Ti -6.15 2.57 4.76; Mo 6.48 -2.54 -4.34; Ti 6.54 -2.46 4.77; Ti -2.91 3.94 7.09; Ti -4.81 1.55 7.09; Mo 0.13 0.04 -8.80; Mo -6.24 -1.25 -6.58; Mo -2.60 0.03 -8.82; Mo 1.05 -2.53 -8.80; Mo -0.78 2.61 -8.81; Mo 2.88 0.03 -8.80; Ti 5.01 -3.20 7.09; Mo -5.34 -3.83 -6.58; Mo -1.69 -2.54 -8.81; Mo 6.49 1.32 -6.58; Mo 1.96 2.61 -8.80; Mo -0.31 0.28 9.38; Mo 5.59 -3.82 -6.57; Ti 5.97 1.82 7.08; Mo 0.61 -2.27 9.35; Mo 2.42 0.35 9.35; Ti -5.76 -3.51 7.08; Ti -6.71 -0.85 7.08; Mo -3.01 0.24 9.34; Mo -3.51 2.60 -8.82; Mo -2.11 -2.34 9.36; Mo -1.22 2.82 9.39; Mo 1.51 2.90 9.34; Mo 3.79 -2.54 -8.80; Mo -4.42 -2.54 -8.82; Mo 3.34 -2.19 9.37; Mo -5.32 0.04 -8.82; Mo 4.70 2.61 -8.81; Mo 5.60 0.04 -8.81; Mo -3.93 2.84 9.33; Mo 5.15 0.42 9.34; Mo 4.25 2.98 9.37; Mo -4.84 -2.27 9.32; Mo -5.75 0.33 9.32; Mo -6.23 2.61 -8.82; Mo 1.07 1.31 -10.99; Mo -0.75 -1.27 -11.02; Mo -1.67 1.30 -11.03; Mo 1.97 -1.25 -10.99; Mo 6.51 -2.53 -8.82; Mo 6.06 -2.18 9.33; Mo 0.16 -3.85 -11.01; Mo -3.49 -1.26 -11.05; Mo 3.78 1.35 -11.02; Mo -6.67 2.94 9.32; Mo -2.58 -3.84 -11.04; Mo -4.40 1.32 -11.06; Mo 2.87 -3.80 -11.00; Mo 4.69 -1.22 -11.03; Mo -6.22 -1.24 -11.06; Mo -5.31 -3.82 -11.06; Mo 6.51 1.34 -11.05; Mo 5.60 -3.80 -11.04"}, "notes_on_the_results": {"doubts": ["A form that counts at the interface moves three or more of the host's atoms by over 0.6 Å in this narrow cell, so its energy may depend on the coverage. "]}, "run_times": ["relaxations with the learned potential PET-MAD, which propose the guest's sites, 3 runs (128 to 146 atoms): 49 to 143 s each on 16 vCPUs (AMD EPYC, Intel Xeon).", "r²SCAN relaxation, 14 runs (128 to 147 atoms): 177 to 2,096 s each on 8 vCPUs (AMD EPYC, Intel Xeon).", "r²SCAN single point, with a search for lower electronic states, in the DFT code, 2 runs (128 to 146 atoms): 340 to 930 s each on 16 vCPUs (AMD EPYC).", "r²SCAN single point, with a search for lower electronic states, in the DFT code, 2 runs (128 to 146 atoms): 38 to 49 s each on one H200.", "PBEsol stresses of the perfect crystal, for its lattice, in the DFT code (1 atoms): 5 s on 16 vCPUs (AMD EPYC).", "PBEsol single point, with a search for lower electronic states, in the DFT code (128 atoms): 237 s on 16 vCPUs (AMD EPYC).", "PBEsol single point, with a search for lower electronic states, in the DFT code, 2 runs (128 to 146 atoms): 19 to 21 s each on one H200.", "RPBE stresses of the perfect crystal, for its lattice, in the DFT code (1 atoms): 4 s on 16 vCPUs (AMD EPYC).", "RPBE single point, with a search for lower electronic states, in the DFT code (128 atoms): 208 s on 16 vCPUs (AMD EPYC).", "RPBE single point, with a search for lower electronic states, in the DFT code, 5 runs (128 to 147 atoms): 17 to 34 s each on one H100.", "r²SCAN single point, with a search for lower electronic states, in the DFT code, 11 runs (146 to 147 atoms): 58 to 322 s each on one H100.", "PBEsol single point, with a search for lower electronic states, in the DFT code, 4 runs (146 to 147 atoms): 24 to 83 s each on one H100.", "RPBE single point, with a search for lower electronic states, in the DFT code (146 atoms): 21 s on one H200.", "r²SCAN relaxation (146 atoms): 26 s on one H200.", "r²SCAN relaxation, 5 runs (145 to 147 atoms): 1,133 to 2,810 s each on 16 vCPUs (AMD EPYC, Intel Xeon, Intel Xeon 6975P-C).", "r²SCAN relaxation, 8 runs (146 to 147 atoms): 30 to 74 s each on one H100."]}